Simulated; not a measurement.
{"formula": "BaAgF6", "space_group": "P-1", "property": "effective masses", "method": {"name": "r²SCAN without spin–orbit coupling or phonons, as the bare bands' conductivity masses, averaged over each edge's carriers at 300 K", "program": "The DFT code and BoltzTraP2 26.3.1"}, "notes": ["A carrier's mass is the harmonic mean over directions.", "The distance to the next band is the least at one k-point, among the states within 0.1 eV of the edge.", "The moments are held in their order, which a real crystal may have lost at 300 K. Another order, even of nearly the same energy, can halve or double a heavy mass.", "Values are capped at 50 mₑ. A heavier mass is only rough, and the interpolation's noise can make it far too light.", "The remaining notes are on the crystal's structure and ground state.", "r²SCAN can choose the wrong magnetic order, or give one to a crystal that really has none."], "caution": "Some of these results are doubtful; see the notes after them.", "structure": {"cell": {"a": 4.713, "b": 5.075, "c": 4.982, "alpha": 96.56, "beta": 98.29, "gamma": 98.62}, "sites": [["Ag", "1d", 0.5, 0, 0], ["Ba", "1g", 0, 0.5, 0.5], ["F", "2i", 0.1587, 0.7696, 0.0613], ["F", "2i", 0.269, 0.0593, 0.6672], ["F", "2i", 0.433, 0.3439, 0.2427]], "relaxed_in": "r²SCAN", "starting_structure": "a calculated one from the Alexandria database"}, "values": {"electron_mass_mₑ": 9.0, "electron_masses_by_direction_mₑ": {"at 6° from [110]": 4.1, "at 17° from [1−11]": 12, "at 7° from [1−1−1]": "over 50"}, "electron_density_of_states_mass_mₑ": 9.7, "effective_density_of_conduction_states_at_300_K_per_cm3": 7.6e+20, "distance_to_the_next_conduction_band_of_its_spin_eV": 0.29, "hole_mass_mₑ": 25, "hole_masses_by_direction_mₑ": {"at 9° from [011]": 14, "at 25° from a": 25, "at 14° from [1−11]": "over 50"}, "hole_density_of_states_mass_mₑ": 21, "effective_density_of_valence_states_at_300_K_per_cm3": 2.4e+21, "distance_to_the_next_valence_band_of_its_spin_eV": 0.81}, "ground_state": {"method": "r²SCAN", "program": "dft", "energy_above_hull_meV_per_atom": 0, "magnetic_order": "antiferromagnetic"}, "notes_on_the_results": {"notes": ["Electrons: 4.10 mₑ at 6° from [110], 12.0 at 17° from [1−11] and 210 at 7° from [1−1−1], with a harmonic mean of 9.03. Their density-of-states mass, with all bands and valleys, is 9.74 mₑ. At the edge's own wavevector, the next band of its spin lies 0.36 eV higher. Among the states within 0.1 eV of the edge, that vertical distance falls to about 0.29 eV.", "Holes: 13.6 mₑ at 9° from [011], 24.9 at 25° from a and 150 at 14° from [1−11], with a harmonic mean of 24.9. Their density-of-states mass, with all bands and valleys, is 21.1 mₑ. At the edge's own wavevector, the next band of its spin lies 0.88 eV lower. Among the states within 0.1 eV of the edge, that vertical distance falls to about 0.81 eV.", "The gap of these bands, 0.72 eV, is well under HSE06's, 2.19, so their edges may be other states than the real ones, or have other shapes.", "The magnetic cell is twice as large as the crystal's primitive cell. That folds the bands, so the next band can be the same one, brought from another wavevector.", "The remaining notes are on the crystal's structure and ground state.", "Without a U, the gap in r²SCAN of a compound with moments on an open d shell can be several times too narrow."], "on_the_method": {"known_error": "We have no test on magnets or on bands as narrow as its electrons' and holes', whose masses depend strongly on the functional, and whose real carriers often hop as small polarons."}}, "run_times": {"this_property": ["r²SCAN single point with band energies, 5 runs (16 atoms, 180 k-points, spin-polarised): from 17 s (bands at 1 k-point) to 43 s (bands at 320 k-points) on 16 vCPUs (AMD EPYC), summing to 2.7 min.", "BoltzTraP2, band interpolation and Boltzmann transport (16 atoms, 8 bands, 396 irreducible k-points): 5 s on 4 vCPUs (AMD EPYC).", "Together these used 43 vCPU-minutes."]}}